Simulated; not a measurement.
{"formula": "Ca3MgSi2O8", "space_group": "C2/c", "property": "effective masses", "method": {"name": "r²SCAN without spin–orbit coupling or phonons, as the bare bands' conductivity masses, averaged over each edge's carriers at 300 K", "program": "The DFT code and BoltzTraP2 26.3.1", "known_error": "We have no test on bands as narrow as its holes', whose masses depend strongly on the functional, and whose real carriers often hop as small polarons, while in our tests the electrons' masses of 12 semiconductors were 8% off HSE06's."}, "notes": ["A carrier's mass is the harmonic mean over directions.", "The distance to the next band is the least at one k-point, among the states within 0.1 eV of the edge.", "Coordinates of k are in the reciprocal axes of the conventional cell.", "The remaining notes are on the crystal's structure and ground state.", "The gap in r²SCAN is typically 20 to 30% too narrow, by our tests."], "structure": {"cell": {"a": 9.394, "b": 5.273, "c": 13.258, "beta": 91.85}, "sites": [["Ca", "4e", 0, 0.0783, 0.25], ["Ca", "8f", 0.1753, 0.4829, 0.5873], ["Mg", "4a", 0, 0, 0], ["Si", "8f", 0.1519, 0.4791, 0.8626], ["O", "8f", 0.0548, 0.3177, 0.4246], ["O", "8f", 0.0788, 0.2013, 0.8758], ["O", "8f", 0.1646, 0.4145, 0.2499], ["O", "8f", 0.1949, 0.02, 0.0747]], "relaxed_in": "r²SCAN", "starting_structure": "a calculated one from the Open Quantum Materials Database"}, "values": {"electron_mass_mₑ": 0.51, "electron_masses_by_direction_mₑ": {"at 3° from a": 0.48, "along b": 0.5, "at 3° from the normal to the ab plane": 0.56}, "electron_density_of_states_mass_mₑ": 0.5, "effective_density_of_conduction_states_at_300_K_per_cm3": 8.9e+18, "conduction_bottom_at": "Γ", "distance_to_the_next_conduction_band_eV": 0.57, "hole_mass_mₑ": 5.9, "hole_masses_by_direction_mₑ": {"at 6° from a": 3.1, "at 6° from the normal to the ab plane": 10, "along b": 12}, "hole_density_of_states_mass_mₑ": 12, "effective_density_of_valence_states_at_300_K_per_cm3": 1e+21, "valence_top_at": "zone-boundary point k = (0.5, 0.5, 0)", "distance_to_the_next_valence_band_eV": 0.0}, "ground_state": {"method": "r²SCAN", "program": "dft", "energy_above_hull_meV_per_atom": 18, "magnetic_order": "none"}, "run_times": {"this_property": ["r²SCAN single point with band energies, 5 runs (28 atoms, 30 k-points): from 15 s (bands at 57 k-points) to 50 s (bands at 320 k-points) on 16 vCPUs (AMD EPYC), summing to 2.8 min.", "r²SCAN single point with band energies (28 atoms, 30 k-points, bands at 12 k-points): 17 s on 4 vCPUs (AMD EPYC).", "BoltzTraP2, band interpolation and Boltzmann transport (28 atoms, 13 bands, 513 irreducible k-points): 34 s on 4 vCPUs (AMD EPYC).", "Together these used 47 vCPU-minutes."]}}